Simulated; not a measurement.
{"formula": "Ba2MoO5", "space_group": "P1", "property": "band gap", "method": {"name": "HSE06, without phonons or spin–orbit coupling, but for the values that name the coupling", "program": "dft", "known_error": "In our tests on 25 oxides of early transition metals to which it gave 2 to 4 eV, HSE06 missed the measured gap, mostly an edge of absorption, by 0.4 eV on average, and was usually too wide."}, "notes": ["HSE06's band edges were sought on its k-mesh, at points where the ground state's bands lie at or near their edges, and where its own levels pointed to a narrower gap. So a place that symmetry doesn't fix is usually taken from those bands, and is only rough.", "Coordinates of k are in the reciprocal axes of the conventional cell."], "caution": "The crystal's structure or ground state is in some doubt; see the notes after the results.", "structure": {"cell": {"a": 4.436, "b": 11.704, "c": 11.982, "alpha": 90, "beta": 90.26, "gamma": 90.21}, "sites": [["Ba", "1a", 0, 0, 0], ["Ba", "1a", 0.0018, 0.0304, 0.3561], ["Ba", "1a", 0.0064, 0.53, 0.2794], ["Ba", "1a", 0.0198, 0.5007, 0.6353], ["Ba", "1a", 0.5083, 0.2306, 0.1346], ["Ba", "1a", 0.5209, 0.7013, 0.8562], ["Ba", "1a", 0.5223, 0.2012, 0.779], ["Ba", "1a", 0.5331, 0.7308, 0.5002], ["Mo", "1a", 0.1089, 0.929, 0.695], ["Mo", "1a", 0.4198, 0.8022, 0.1953], ["Mo", "1a", 0.4245, 0.3026, 0.4403], ["Mo", "1a", 0.9354, 0.4287, 0.9403], ["O", "1a", 0.0115, 0.8873, 0.5569], ["O", "1a", 0.0146, 0.8332, 0.8061], ["O", "1a", 0.0149, 0.1179, 0.1749], ["O", "1a", 0.021, 0.5733, 0.9057], ["O", "1a", 0.0226, 0.0733, 0.7291], ["O", "1a", 0.0281, 0.618, 0.4603], ["O", "1a", 0.0247, 0.8067, 0.1957], ["O", "1a", 0.0287, 0.3331, 0.8292], ["O", "1a", 0.0295, 0.3083, 0.4399], ["O", "1a", 0.0326, 0.3876, 0.0785], ["O", "1a", 0.504, 0.9239, 0.696], ["O", "1a", 0.5073, 0.1579, 0.4064], ["O", "1a", 0.5111, 0.1128, 0.9597], ["O", "1a", 0.508, 0.658, 0.2298], ["O", "1a", 0.5139, 0.8979, 0.3067], ["O", "1a", 0.5174, 0.3976, 0.3284], ["O", "1a", 0.5162, 0.8441, 0.0575], ["O", "1a", 0.5225, 0.6134, 0.6753], ["O", "1a", 0.5251, 0.3447, 0.578], ["O", "1a", 0.5402, 0.4228, 0.9394]], "relaxed_in": "r²SCAN", "starting_structure": "a calculated one from the Alexandria database"}, "values": {"band_gap_eV": 3.59, "gap_type": "indirect", "valence_top_at": "near k = (0.46, 0.28, 0.11)", "conduction_bottom_at": "Γ", "least_direct_gap_eV": 3.73, "least_direct_gap_at": "Γ", "band_gap_with_spin_orbit_eV": 3.58}, "ground_state": {"method": "r²SCAN", "program": "dft", "energy_above_hull_meV_per_atom": 77, "band_gap_eV": 2.59, "magnetic_order": "none"}, "notes_on_the_results": {"notes": ["The gap with spin–orbit coupling is HSE06's, less the 0.01 eV that the coupling takes from the gap in r²SCAN on this structure.", "The remaining notes are on the crystal's structure and ground state.", "The crystal lies 77 meV per atom above another structure of this formula, one built by analogy with a form of Ba₂IrO₅, in space group Pna2_1."]}, "run_times": {"this_property": ["HSE06 single point with band energies (32 atoms, 20 k-points, bands at 8 k-points): 1.8 min on 32 vCPUs (AMD EPYC).", "r²SCAN+SOC single point with band energies (32 atoms, 16 k-points, with a search for the band edges over many further k-points): 3.2 min on 16 vCPUs (AMD EPYC).", "Together these used 1.8 vCPU-hours.", "Of these, the runs added for a study of the band edges with spin–orbit coupling (methods run: r²SCAN+SOC) used 51 vCPU-minutes.", "A calculation may also rest on runs that weren't added for it."]}}